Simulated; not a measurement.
{"material": "amorphous In₅₇Sn₄₃ oxide", "family": "amorphous oxide semiconductors", "design": {"base": "In", "second": "Sn", "second_percent": 43, "third": null, "third_percent": 0, "fourth": null, "fourth_percent": 0}, "nominal_atomic_percent": {"In": 20.99, "O": 63.17, "Sn": 15.84}, "method": "One cell of this glass, which learned potentials quenched from the melt and DFT then relaxed. One cell's values scatter about the glass's. Springs kept the hot anions from pairing. So fast a quench leaves more disorder than a real glass has, and the composition may really crystallise or unmix. VASP then calculated the cells in r²SCAN+rVV10 at one k-point, without spin. A cell counts as relaxed if no force is over 0.15 eV/Å. A learned potential proposes how the ions follow a strain or a field, and directions in which it slides are pinned. That can leave one cell's modulus a fifth too high. The moduli are Voigt's averages, an upper bound. Neighbours are counted within 1.32 times the cation's usual distance to its three nearest anions, and their means are over the cations. The mean bond length averages each kind of bond's median. The formation energy is from the elements' crystals and molecules, whose runs had their own cutoff and k-meshes, with no correction. The electrons' responses are plain r²SCAN's. ε∞ is from our DFT code, by perturbation theory on a 3×3×3 mesh, with the cells as VASP had relaxed them. The ions' part of κ is VASP's, with Born charges from a finite field at one k-point. The spectrum is VASP's, of independent electrons on a 3×3×3 mesh, with the empty bands raised by HSE06's shift. Tauc's line is fitted where α is 30,000 to 200,000 per cm, and no gap is given where it ends well below the cells' lowest transitions. The index is at 633 nm, from our DFT code's ε∞, with that spectrum's dispersion.", "check_against_measurements": {"summary": "Against measurements on dense films and bulk glasses of oxides and oxynitrides, this method's mean error, and its root-mean-square error in a change, were: density 1% low and 5% (45 cases); Young's modulus 18% low and 21% (29 cases); index 1% high and 3% (34 cases); dielectric constant κ 3% low and 37% (76 cases); Tauc gap 13% low and 23% (31 cases, and 1 with no value). Over amorphous materials of all sorts, they were 1% high and 2% for 50 bond lengths, and 1% high and 13% for 53 coordination numbers. No formation energy or thermal conductivity was compared. Those cases had ε∞ from VASP's finite field at one k-point, so the index and κ with our DFT code's ε∞ haven't been compared with measurements.", "properties": {"density": {"bar": "met", "least_change_taken_as_resolved": "12%"}, "Young's modulus": {"bar": "missed, with an error in a change of 21% (23% among films), against a bar of 11% and 64% for predicting no change", "least_change_taken_as_resolved": "26%"}, "refractive index": {"bar": "missed, with an error in a change of 4.1% among films, against a bar of 3.5% and 19% for predicting no change", "least_change_taken_as_resolved": "7%"}, "dielectric constant κ": {"bar": "missed, with an error in a change of 37% (45% among films), against a bar of 15% and 90% for predicting no change", "least_change_taken_as_resolved": "57%"}, "mean bond length": {"bar": "missed, with an error in a change of 2.7% among films, against a bar of 2% and 22% for predicting no change", "least_change_taken_as_resolved": "4%"}, "mean coordination number": {"bar": "missed, with an error in a change of 13% (15% among films), against a bar of 10% and 69% for predicting no change", "least_change_taken_as_resolved": "17%"}}}, "atoms_in_the_cell": {"In": 22, "O": 65, "Sn": 16}, "density_g_per_cm3": 6.731, "youngs_modulus_gpa": 120.992, "mean_coordination": 5.842, "mean_bond_length_angstrom": 2.122, "formation_energy_ev_per_atom": -1.782, "static_dielectric_constant": 15.345, "refractive_index": 2.156, "bulk_modulus_gpa": 117.795, "shear_modulus_gpa": 45.526, "electronic_dielectric_constant": 4.379, "hse06_gap_between_levels_at_gamma_ev": 2.105, "failures": [], "structure_from_the_learned_potential": {"cubic_cell_side_angstrom": 11.061, "positions_angstrom": {"In": [[3.044, 6.016, 8.877], [10.702, 2.61, 3.337], [6.252, 10.748, 5.969], [7.384, 6.413, 3.31], [2.281, 4.171, 1.309], [5.254, 3.503, 6.831], [9.169, 4.416, 0.979], [8.205, 9.072, 8.565], [0.315, 4.097, 9.26], [1.852, 3.641, 5.947], [2.412, 0.582, 3.449], [5.798, 0.392, 9.829], [7.436, 3.369, 9.311], [3.119, 0.22, 7.704], [4.71, 7.029, 5.582], [0.033, 6.676, 7.302], [1.146, 1.416, 0.438], [4.708, 1.826, 1.754], [0.087, 9.881, 1.738], [4.423, 4.354, 3.553], [9.122, 8.593, 5.37], [2.899, 7.465, 2.53]], "O": [[10.175, 1.224, 10.926], [8.03, 6.797, 5.277], [4.282, 4.425, 8.598], [0.87, 0.242, 8.153], [7.641, 6.27, 1.014], [2.219, 8.038, 0.596], [9.359, 7.728, 3.159], [3.984, 3.191, 0.313], [4.629, 6.982, 10.079], [0.516, 0.786, 2.358], [6.292, 0.664, 0.909], [2.247, 10.701, 5.788], [3.692, 7.425, 7.412], [9.991, 9.887, 9.16], [1.913, 5.284, 10.546], [5.343, 9.051, 5.003], [3.307, 2.272, 7.338], [2.811, 7.476, 4.649], [6.54, 7.791, 8.349], [7.938, 9.79, 6.626], [9.69, 5.073, 6.996], [10.285, 5.372, 10.583], [3.674, 0.76, 9.723], [3.54, 5.551, 2.11], [2.865, 9.436, 9.109], [6.03, 3.071, 2.991], [1.107, 1.757, 4.712], [1.421, 5.115, 7.7], [1.156, 10.326, 10.889], [0.332, 2.666, 6.965], [1.617, 2.624, 9.88], [9.165, 7.509, 7.549], [4.507, 0.422, 3.471], [1.575, 9.405, 3.186], [0.768, 7.372, 9.305], [6.875, 8.416, 2.489], [10.7, 10.054, 5.16], [5.099, 9.576, 10.422], [7.507, 3.688, 7.198], [3.045, 2.791, 2.856], [0.428, 4.396, 4.416], [3.73, 4.342, 5.504], [0.882, 6.254, 2.147], [5.722, 2.291, 8.916], [7.917, 0.468, 9.716], [7.686, 8.473, 10.561], [5.895, 5.599, 6.607], [4.19, 9.046, 1.935], [5.12, 10.425, 7.738], [0.258, 3.406, 1.441], [7.137, 10.978, 3.951], [5.455, 6.147, 3.834], [7.884, 3.017, 0.208], [10.408, 8.207, 0.667], [0.956, 8.59, 7.114], [2.997, 0.498, 1.233], [9.077, 2.622, 4.847], [7.527, 5.454, 9.218], [9.575, 2.92, 8.879], [8.743, 1.977, 2.479], [6.181, 1.813, 5.715], [9.056, 4.984, 2.976], [9.035, 10.315, 1.534], [11.031, 7.278, 5.172], [9.47, 0.976, 7.025]], "Sn": [[0.849, 9.359, 9.006], [8.313, 1.018, 0.764], [5.595, 9.806, 3.138], [10.638, 6.051, 3.642], [7.339, 1.941, 4.008], [0.642, 6.762, 0.162], [4.714, 8.588, 8.662], [7.78, 5.96, 7.152], [9.847, 0.836, 9.008], [6.594, 6.789, 10.341], [0.303, 0.625, 6.193], [9.403, 3.098, 6.749], [8.504, 8.379, 1.327], [1.424, 8.86, 5.175], [3.228, 9.803, 0.21], [3.655, 2.752, 9.443]]}}, "structure_relaxed_by_dft": {"cubic_cell_side_angstrom": 11.047, "positions_angstrom": {"In": [[3.035, 6.007, 8.864], [10.702, 2.598, 3.332], [6.245, 10.751, 5.959], [7.361, 6.396, 3.293], [2.276, 4.171, 1.313], [5.238, 3.499, 6.82], [9.158, 4.391, 0.988], [8.194, 9.074, 8.545], [0.316, 4.093, 9.264], [1.846, 3.64, 5.942], [2.419, 0.574, 3.459], [5.792, 0.379, 9.813], [7.419, 3.369, 9.292], [3.116, 0.215, 7.694], [4.707, 7.032, 5.579], [0.02, 6.67, 7.295], [1.148, 1.415, 0.448], [4.702, 1.825, 1.758], [0.078, 9.864, 1.752], [4.418, 4.349, 3.557], [9.101, 8.597, 5.334], [2.898, 7.458, 2.534]], "O": [[10.166, 1.222, 10.915], [8.012, 6.796, 5.251], [4.276, 4.418, 8.585], [0.869, 0.25, 8.146], [7.626, 6.247, 1.009], [2.225, 8.019, 0.589], [9.371, 7.741, 3.149], [3.982, 3.193, 0.312], [4.625, 6.963, 10.071], [0.515, 0.778, 2.37], [6.282, 0.647, 0.915], [2.255, 10.678, 5.779], [3.681, 7.415, 7.404], [9.98, 9.876, 9.147], [1.908, 5.272, 10.533], [5.338, 9.05, 4.995], [3.302, 2.264, 7.322], [2.809, 7.467, 4.656], [6.531, 7.783, 8.323], [7.928, 9.781, 6.602], [9.672, 5.075, 6.948], [10.264, 5.365, 10.584], [3.664, 0.747, 9.722], [3.53, 5.546, 2.119], [2.862, 9.417, 9.094], [6.036, 3.08, 2.989], [1.115, 1.757, 4.717], [1.41, 5.107, 7.69], [1.156, 10.313, 10.886], [0.33, 2.664, 6.966], [1.616, 2.613, 9.866], [9.145, 7.501, 7.541], [4.514, 0.43, 3.488], [1.576, 9.381, 3.183], [0.764, 7.359, 9.291], [6.867, 8.403, 2.486], [10.688, 10.05, 5.144], [5.096, 9.553, 10.42], [7.491, 3.684, 7.178], [3.041, 2.784, 2.862], [0.43, 4.387, 4.407], [3.72, 4.346, 5.503], [0.872, 6.245, 2.144], [5.712, 2.278, 8.909], [7.911, 0.456, 9.695], [7.685, 8.456, 10.54], [5.881, 5.598, 6.598], [4.179, 9.047, 1.944], [5.126, 10.409, 7.735], [0.264, 3.39, 1.43], [7.15, 10.969, 3.937], [5.439, 6.145, 3.828], [7.865, 3.006, 0.203], [10.393, 8.198, 0.657], [0.942, 8.589, 7.11], [3.001, 0.5, 1.243], [9.08, 2.601, 4.844], [7.519, 5.451, 9.199], [9.561, 2.927, 8.873], [8.744, 1.988, 2.466], [6.174, 1.823, 5.7], [9.036, 4.978, 2.983], [9.016, 10.302, 1.529], [11.016, 7.271, 5.171], [9.452, 0.973, 7.019]], "Sn": [[0.848, 9.349, 9.004], [8.304, 1.013, 0.759], [5.597, 9.805, 3.128], [10.623, 6.043, 3.643], [7.343, 1.943, 3.999], [0.638, 6.753, 0.161], [4.707, 8.573, 8.654], [7.766, 5.963, 7.127], [9.844, 0.839, 8.999], [6.589, 6.778, 10.328], [0.298, 0.626, 6.187], [9.39, 3.099, 6.743], [8.496, 8.365, 1.321], [1.421, 8.849, 5.173], [3.224, 9.793, 0.215], [3.652, 2.741, 9.432]]}}, "run_times": ["melt and quench on the learned potential PET-MAD-S 1.6 (98 atoms): 10,364 s on 4 vCPUs (Intel Xeon).", "r²SCAN response to a field in our DFT code, 4 runs (98 to 103 atoms): 29 to 44 s each on one H100."]}